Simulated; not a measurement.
{"formula": "Ag5Au5Ga2", "space_group": "C2/m", "property": "orbital make-up of the electronic states", "method": {"name": "r²SCAN, with Löwdin's projections of the states", "program": "our DFT code", "known_error": "In our tests on 61 crystals, our DFT code and VASP agreed within 0.05 eV on a centre and 1 point on a share nine times in ten, but another choice of orbitals often changes a share by 10 to 60% of itself, and typically moves a centre by 0.1 eV, or by 0.3 for an early metal's d and 0.7 for a metal's p."}, "notes": ["Our DFT code projects the states on free atoms' orbitals, made orthogonal by Löwdin's method, and our own script averages over energy, so counts and shares are approximate.", "A shell's centre is the mean energy of the middle 80% of its filled states, over all its element's atoms, and its marks are the means around their 10% and 90% points. Its count includes its share of the bonds, so a formally empty shell has one too.", "Energies are from the Fermi level, and states are counted down to −12 eV, or −17 for Ga 4s and Ga 4p. A shell may have gaps between its marks, so its centre is a mean and needn't be a level. Weight in a distant band can pull a mark far out, and the centre too.", "Densities of states are of both spins, and are converged to about 5%, except beside narrow peaks and in dips. Those at the Fermi level are averaged over about 0.1 eV, so beside a steep edge they take in its tail.", "These states are calculated without spin–orbit coupling, which would split Au 5d."], "caution": "Some of these results are doubtful; see the notes after them.", "structure": {"cell": {"a": 13.792, "b": 4.579, "c": 8.059, "beta": 124.97}, "sites": [["Ag", "2a", 0, 0, 0], ["Ag", "4i", 0.0874, 0, 0.7515], ["Ag", "4i", 0.1783, 0, 0.4982], ["Au", "2d", 0, 0.5, 0.5], ["Au", "4i", 0.2561, 0, 0.2077], ["Au", "4i", 0.4318, 0, 0.7545], ["Ga", "4i", 0.3397, 0, 0.9675]], "relaxed_in": "r²SCAN", "starting_structure": "a calculated one from the Alexandria database"}, "values": {"filled_shells": {"Ag 4d": {"electrons_per_atom": 9.9, "centre_eV": -4.69, "lower_mark_eV": -6.2, "upper_mark_eV": -3.3}, "Au 5d": {"electrons_per_atom": 9.7, "centre_eV": -4.74, "lower_mark_eV": -6.4, "upper_mark_eV": -3.0}, "Ga 4s": {"electrons_per_atom": 1.4, "centre_eV": -6.73, "lower_mark_eV": -9.5, "upper_mark_eV": -1.1}, "Ga 4p": {"electrons_per_atom": 2.5, "centre_eV": -4.01, "lower_mark_eV": -7.3, "upper_mark_eV": -0.6}}, "states_at_the_fermi_level_per_eV_per_atom": 0.27, "mean_states_per_eV_per_atom_in_ranges_from_the_fermi_level": {"−1.5 to 0 eV": 0.28, "−0.3 to 0 eV": 0.27, "0 to 0.3 eV": 0.26, "0 to 1.5 eV": 0.25}, "shares_at_the_fermi_level_percent": {"Ga 4p": 25, "Au 5d": 13, "Ga 4s": 8, "Ag 4d": 7, "the rest": 46}, "states_at_the_fermi_level_per_eV_per_atom_of_its_element": {"Ag 4d": 0.044, "Au 5d": 0.084, "Ga 4s": 0.13, "Ga 4p": 0.41}}, "ground_state": {"method": "r²SCAN", "program": "our DFT code", "energy_above_hull_meV_per_atom": 44, "magnetic_order": "none"}, "notes_on_the_results": {"notes": ["Within 1.5 eV of the Fermi level the density of states, per eV and atom and averaged over about 0.1 eV, is highest (0.31) at −0.80 eV. Within 1.5 eV of the Fermi level it is lowest (0.24) at +1.10 eV.", "The rest of the states lies in shells that aren't named, such as most elements' outer s, or in no orbital, as between the atoms. At the Fermi level it is so large that the named shells are a poor description. Most metals' empty p shells aren't projected on, so their neighbours' counts and shares take in part of that weight."]}, "run_times": {"this_property": ["Our DFT code, r²SCAN single point with density of states (12 atoms, 9×9×9 k-mesh, 17×17×17 k-mesh for the density of states): 2.5 min on 16 vCPUs (AMD EPYC)."]}}